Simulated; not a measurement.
{"formula": "BeP2", "space_group": "P4_12_12", "property": "surface energy and band edges", "of": {"face": "(1 0 1)", "termination": "BeP, with P at 0.41 Å beneath it as cut"}, "method": {"name": "r²SCAN on a slab, with HSE06 for the band edges that are marked so", "program": "dft", "known_error": "In our tests on ten faces, ionisation energies were on average 0.4 eV off in HSE06 and 0.8 in r²SCAN, and up to 1.1 and 1.7 too low (MgO), and seven faces' affinities 0.3 and 0.4 eV off on average, and up to 0.9 and 1.2; the surface energy is untested."}, "notes": ["The band edges given are the crystal's own.", "Broken P–P bonds may be left dangling, and a face that rebonds can have a far lower energy and other band edges.", "The surface stress is rough: in our test on one face of a metal, it went from 0.8 to 1.9 N/m with the mesh and the thickness.", "The cut parts a slightly buckled plane of atoms, and a face that ends in the whole plane can have very different values.", "The cut breaks 11.7 Be–P (2.16 to 2.22 Å) and 2.3 P–P (2.22 Å) bonds per nm², for the two new faces together.", "The slab is bare and stoichiometric. A learned potential (PET-OMat) chose its cut and starting positions, from which r²SCAN relaxed it, with its middle held. A reconstruction may have been missed.", "The remaining notes are on the crystal's structure and ground state.", "The gap in r²SCAN is typically 20 to 30% too narrow, by our tests."], "caution": "Some of these results are doubtful; see the notes after them.", "values": {"surface_energy_J_per_m2": 1.28, "ionisation_energy_eV": 5.82, "electron_affinity_eV": 4.27, "ionisation_energy_hse06_eV": 6.08, "electron_affinity_hse06_eV": 3.99, "work_function_eV": 5.41, "gap_at_face_eV": 0.0, "tensile_surface_stress_averaged_over_directions_N_per_m": 1.2, "outer_atoms_move_out_from_slab_middle_A": {"Be": -0.61, "P": 0.06}}, "structure": {"cell": {"a": 4.798, "c": 17.114}, "sites": [["Be", "8b", 0.1467, 0.343, 0.303], ["P", "8b", 0.0083, 0.9827, 0.6257], ["P", "8b", 0.1696, 0.6798, 0.0525]], "relaxed_in": "r²SCAN", "starting_structure": "a guess, made by putting other elements into another crystal's structure, and relaxing or resizing it with learned potentials", "slab": {"atoms": 120, "thickness_A": 23.1, "surface_cell": {"a": 4.8, "b": 17.77, "gamma": 90.0}}}, "ground_state": {"method": "r²SCAN", "program": "dft", "energy_above_hull_meV_per_atom": 22, "magnetic_order": "none"}, "notes_on_the_results": {"notes": ["Relaxing forms new Be–P bonds of 2.13 Å in place of severed ones.", "It moves Be atoms by up to 1.1 Å, so the values are of a face that has rearranged, and may no longer end as it was cut.", "The face has states of its own at the Fermi level. Moments or a larger reconstruction could open a gap and lower the energy.", "HSE06 was run on a mesh that is coarse for a slab with no gap, so its band edges are less sure.", "The remaining notes are on the crystal's structure and ground state.", "The crystal lies 22 meV per atom above another structure of this formula, one from the Materials Project in space group C2/c."]}, "run_times": {"this_property": ["The learned potential PET-OMat, first guess at the structure, which DFT may not use (24 atoms): 14 s on 4 vCPUs (AMD EPYC).", "The learned potential PET-OMat, screening and relaxations of candidate slabs, 4 runs: from 84 s (at most 128 atoms, 1 face) to 7.2 min (at most 128 atoms, 13 faces) on 16 vCPUs (AMD EPYC), summing to 13 min.", "r²SCAN relaxation in a fixed cell, 9 runs (cell with vacuum): from 11 s (24 atoms, 16 k-points, 5 steps) to 3.2 min (120 atoms, 24 k-points, 5 steps) on 16 vCPUs, summing to 13 min.", "r²SCAN single point, 4 runs (24 atoms): from 13 s (9 k-points, cell with vacuum) to 67 s (110 k-points) on 4 vCPUs (Intel Xeon), summing to 2.1 min.", "r²SCAN single point, 11 runs: from 23 s (72 atoms, 10 k-points, cell with vacuum) to 5.0 min (120 atoms, 48 k-points, cell with vacuum) on 16 vCPUs (Intel Xeon), summing to 16 min.", "r²SCAN single point with band energies, 3 runs (cell with vacuum): from 60 s (48 atoms, 25 k-points, bands at 24 k-points) to 4.6 min (144 atoms, 10 k-points, bands at 17 k-points) on 16 vCPUs (Intel Xeon), summing to 9.9 min.", "r²SCAN single point with band energies, 2 runs (24 atoms, bands at 1 k-point): 12 s (18 k-points) and 16 s (36 k-points) on 4 vCPUs (Intel Xeon).", "HSE06 single point with band energies (24 atoms, 36 k-points, bands at 1 k-point): 22 s on 16 vCPUs (Intel Xeon).", "HSE06 single point, 4 runs (cell with vacuum): from 25 s (24 atoms, 9 k-points) to 6.0 min (72 atoms, 10 k-points) on 16 vCPUs (Intel Xeon), summing to 12 min.", "Together these used 17 vCPU-hours.", "These runs were for 4 cuts of its faces together."]}}